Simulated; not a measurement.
{"what": "The passage of one Ni atom through graphene with a single C vacancy.", "series": ["Metals through graphene with a single C vacancy (the metal changes)", "Ni through graphene with a single C vacancy, under biaxial tension (the strain changes)", "Ni through openings in graphene (the opening changes)"], "method": "Plane-wave PAW DFT in our DFT code, with a smooth cutoff about 480 eV, Gaussian smearing of 0.05 eV, a dipole correction and a search for lower electronic states at each minimum and top. Structures, and every value that names no other method, are from r²SCAN+rVV10 on a shifted 2×2 k-mesh, at its own lattice constant. The values of HSE06+rVV10, rev-vdW-DF2, RPBE are single points at those structures, and not their own minima or saddles. HSE06's rVV10 has our DFT code's own fitted damping. RPBE has no dispersion. VASP 6.6.1 repeated r²SCAN+rVV10's single points with its own PAW datasets, at 600 eV. Each value under energies includes the change that r²SCAN+rVV10 gave on a shifted 4×4 k-mesh. The periodic cell is neutral, with one guest, and the sheet free-standing, with no substrate, metal film or field. Energies are static, with no zero-point or thermal terms, and with collinear spin and no spin–orbit coupling.", "search": "The learned potential PET-MAD-S 1.6 proposed the structures: it dropped the atom on up to ten spots of each face (or of one, where they're alike) and put it at 16 random places in the sheet, all within 2.3 Å of the defect's middle, and relaxed 11 ways through, of which 1 had its minima relaxed in DFT. The minima and tops given here were then relaxed in r²SCAN+rVV10, with every atom free and the cell fixed, the tops by a climbing elastic band. The atom was also dropped into the widest channel in r²SCAN+rVV10 itself. The path is the lowest over all those hops, which may be joined through copies by symmetry. Hops that looked far lower than the highest weren't climbed. No path was tried on which the atom stays behind in place of one of the sheet's, so a lower route may exist.", "lab_check": "The barriers are unchecked, as we found no measured one for a metal's passage through a known opening. Against related measurements, mostly on supported sheets or bulk crystals, r²SCAN+rVV10 missed two of our marks. Taking a top under the free atom's energy plus 0.3 eV as passable, it gave 4 of 5 reported outcomes (3 of them inferred with DFT's help), but not the only one that was blocked, Au at bilayer silica. For K on graphene it gave a binding 46% (0.46 eV) stronger, and a height just over 7% lower, than those on graphite, against marks of 25% and 7%. It met our marks on 6 bond lengths in graphene's holes (1.2% off on average; 4 are EXAFS fits of N-doped carbon powders) and on adatoms' sites and magnetism (5 of 6 right, but not Co's site).", "known_errors": "The search can miss a lower path or minimum. A second one, with other random starts and twice the effort, moved 5 of 58 random cases' barriers by over 0.1 eV: one down by 0.4 eV (53%), and four up by 8 to 14%. Another learned potential led DFT to a barrier over 0.1 eV lower in 2 of 27 (by 4 to 5%), and to such a deeper minimum in 1 of 28 (by 7% of its binding). Cells about twice as large moved 10 barriers by 0.05 eV on average (1.5% of their mean, but 45% of the smallest), and their binding energies by up to 7%, though the cases that depend most on the k-mesh weren't among them. In 4 cases VASP, on the same structures, differed by up to 0.02 eV in the barrier (at most 8%) and up to 0.13 eV in the binding energy (29% of that one).", "definitions": "A minimum counts if the guest has pulled none of the sheet's atoms from its place and lies within 3.1 Å of the defect's axis, or else only where no other was found. A landing is the lowest such one that an atom dropped from that side relaxed into, which can lie within the sheet, or at which the proposed paths stopped at over 0.5 Å from the middle on that side, if the way from there has the same top. A barrier is the path's top over that landing, so it leaves out the energy to get away again afterwards. The binding energy is the free atom's and the empty sheet's, less that of the deepest minimum that counts, which needn't lie on the path. A height is over the sheet's middle plane, as that lies about the atom. The solid metal is fcc Ni.", "empty_sheet": {"cell": "C71", "unstrained_lattice_constant_A": 2.455, "faces_are_alike": true, "widest_straight_channel_radius_to_the_nuclei_A": 1.4, "buckling_A": 0.01, "cell_moment_muB": {"r²SCAN+rVV10": 2.0, "HSE06+rVV10": 2.0, "rev-vdW-DF2": 1.87, "RPBE": 1.96, "r²SCAN+rVV10 in VASP": 2.0}, "work_function_of_the_upper_face_eV": 4.51, "about": "This is the lowest form that was found from starts near the plain cut. One whose atoms have hopped to other sites could be lower.", "largest_move_as_the_opening_relaxed_A": 0.2}, "free_atom_moment_muB": {"r²SCAN+rVV10": 2.0, "HSE06+rVV10": 2.0, "rev-vdW-DF2": 2.0, "RPBE": 2.0, "r²SCAN+rVV10 in VASP": 2.0}, "outcome": "In r²SCAN+rVV10 the opening holds the atom 5.5 eV more tightly than the perfect sheet does, so getting away costs more than passing.", "energies": {"barrier_from_above_eV": {"r²SCAN+rVV10": 1.96, "HSE06+rVV10": 2.18, "rev-vdW-DF2": 1.93, "RPBE": 2.02, "r²SCAN+rVV10 in VASP": 1.98}, "binding_energy_eV": {"r²SCAN+rVV10": 6.65, "HSE06+rVV10": 5.88, "rev-vdW-DF2": 6.73, "RPBE": 5.87, "r²SCAN+rVV10 in VASP": 6.68}, "top_over_the_free_atom_eV": {"r²SCAN+rVV10": -4.68, "HSE06+rVV10": -3.7, "rev-vdW-DF2": -4.8, "RPBE": -3.85, "r²SCAN+rVV10 in VASP": -4.7}, "deepest_minimum_over_the_solid_metal_eV": {"r²SCAN+rVV10": -1.8}, "top_over_the_solid_metal_eV": {"r²SCAN+rVV10": 0.17}, "deepest_minimum_over_an_adatom_on_the_perfect_sheet_eV": {"r²SCAN+rVV10": -5.45, "HSE06+rVV10": -5.31, "rev-vdW-DF2": -5.22, "RPBE": -5.11}, "top_over_an_adatom_on_the_perfect_sheet_eV": {"r²SCAN+rVV10": -3.49, "HSE06+rVV10": -3.14, "rev-vdW-DF2": -3.29, "RPBE": -3.1}}, "agreement": {"barrier_from_above": "The 4 functionals span 0.25 eV (13% of r²SCAN+rVV10's value), and agree on the sign.", "binding_energy": "The 4 functionals span 0.86 eV (13% of r²SCAN+rVV10's value), and agree on the sign.", "top_over_the_free_atom": "The 4 functionals span 1.10 eV (24% of r²SCAN+rVV10's value), and agree on the sign."}, "rates": {"about": "log₁₀ of the passages a second of an atom at the upper landing, by Arrhenius's law with an assumed, and not calculated, attempt frequency of 10¹³ per second. It leaves out getting away on the far side, and the atom's leaving by easier ways.", "at_100_C": {"r²SCAN+rVV10": -13.5, "HSE06+rVV10": -16.4, "rev-vdW-DF2": -13.1, "RPBE": -14.3, "spread_in_decades": 3.4}, "at_400_C": {"r²SCAN+rVV10": -1.7, "HSE06+rVV10": -3.3, "rev-vdW-DF2": -1.4, "RPBE": -2.1, "spread_in_decades": 1.9}}, "landing_from_above": {"height_A": 1.06, "nearest_neighbours_A": {"C": [1.77, 1.77, 1.77]}, "guest_hirshfeld_moment_muB": 0.0, "guest_bader_charge_e": 0.56, "largest_move_of_a_sheet_atom_A": 0.47, "cell_moment_muB": {"r²SCAN+rVV10": 0.0, "HSE06+rVV10": 0.0, "rev-vdW-DF2": 0.0, "RPBE": 0.0, "r²SCAN+rVV10 in VASP": 0.0}, "work_function_of_the_upper_face_eV": 4.0}, "top_of_the_path": {"height_A": 0.13, "nearest_neighbours_A": {"C": [1.69, 1.7, 1.71]}, "guest_hirshfeld_moment_muB": 0.0, "guest_bader_charge_e": 0.55, "largest_move_of_a_sheet_atom_A": 0.98, "cell_moment_muB": {"r²SCAN+rVV10": 0.0, "HSE06+rVV10": 0.0, "rev-vdW-DF2": 0.0, "RPBE": 0.0, "r²SCAN+rVV10 in VASP": 0.0}, "work_function_of_the_upper_face_eV": 4.45, "energy_of_bending_the_sheet_alone_eV": 1.47}, "path": {"about": "From above to below, in r²SCAN+rVV10, without the finer mesh. Energies count from the landing from above, and the images' include the smearing's entropy.", "steps": [{"minimum_eV": 0.0, "height_A": 1.06, "nearest_neighbours_A": {"C": [1.77, 1.77, 1.77]}}, {"hop": "climbed", "top_eV": 1.96, "images_height_A": [1.06, 0.97, 0.13, -0.77, -1.0, -1.06], "images_eV": [0.0, 0.15, 1.96, 0.44, 0.09, 0.0], "images_cell_moment_muB": [0, 0, 0, 0, 0, 0]}, {"minimum_eV": 0.0, "height_A": -1.06, "nearest_neighbours_A": {"C": [1.77, 1.77, 1.77]}}], "crosses_this_far_from_the_axis_A": 0.1}, "structures": {"about": "Cartesian positions in Å, from r²SCAN+rVV10, of the guest and of 24 of the sheet's atoms about its way.", "cell": [[14.728, 0.0, 0.0], [-7.364, 12.755, 0.0], [0.0, 0.0, 14.0]], "empty": ["C 1.19 -0.51 0.00", "C -1.14 1.99 0.00", "C 0.15 1.29 0.00", "C -1.18 3.46 0.00", "C 1.15 -1.98 0.00", "C 2.40 -2.75 0.00", "C 2.46 0.05 0.00", "C 3.68 -0.68 0.00", "C 1.28 2.10 0.00", "C 2.53 1.46 0.00", "C 0.02 4.21 0.00", "C 1.25 3.53 0.00", "C 3.66 -2.09 0.00", "C 3.73 2.15 0.00", "C -3.73 -0.74 0.00", "C -3.72 -2.15 0.00", "C -2.50 -2.86 0.00", "C -2.50 -0.04 0.00", "C -1.37 -0.79 0.00", "C -3.65 2.10 0.00", "C -2.43 1.38 0.00", "C 0.00 -4.21 0.00", "C -1.28 -2.15 0.00", "C -0.02 -2.79 0.00"], "landing_from_above": ["Ni 0.00 0.00 1.28", "C 1.32 -0.76 0.37", "C -1.24 2.14 0.19", "C 0.00 1.52 0.37", "C -1.23 3.56 0.05", "C 1.23 -2.15 0.19", "C 2.46 -2.85 0.06", "C 2.48 0.00 0.19", "C 3.70 -0.71 0.06", "C 1.24 2.14 0.19", "C 2.47 1.43 0.15", "C 0.00 4.26 0.02", "C 1.23 3.56 0.06", "C 3.69 -2.13 0.03", "C 3.69 2.13 0.03", "C -3.70 -0.71 0.06", "C -3.69 -2.13 0.03", "C -2.46 -2.85 0.06", "C -2.48 0.01 0.19", "C -1.32 -0.76 0.37", "C -3.69 2.13 0.02", "C -2.47 1.43 0.14", "C 0.00 -4.26 0.02", "C -1.23 -2.15 0.19", "C 0.00 -2.85 0.14"], "top_of_the_path": ["Ni 0.12 0.04 0.24", "C 1.44 -0.84 0.89", "C -1.26 2.18 -0.34", "C -0.01 1.59 -0.45", "C -1.25 3.59 -0.26", "C 1.28 -2.18 0.53", "C 2.49 -2.87 0.30", "C 2.51 -0.01 0.46", "C 3.72 -0.72 0.27", "C 1.24 2.15 -0.16", "C 2.45 1.41 0.14", "C 0.00 4.27 -0.21", "C 1.24 3.57 -0.16", "C 3.71 -2.14 0.25", "C 3.67 2.12 0.07", "C -3.72 -0.71 -0.09", "C -3.69 -2.13 -0.04", "C -2.47 -2.86 0.05", "C -2.50 0.00 -0.10", "C -1.35 -0.77 0.03", "C -3.69 2.13 -0.20", "C -2.48 1.43 -0.24", "C 0.00 -4.25 0.19", "C -1.24 -2.16 0.13", "C 0.01 -2.85 0.33"]}, "run_times": ["relaxation with r²SCAN+rVV10 in our DFT code (2 atoms): 4 s on 8 vCPUs (AMD EPYC).", "starting structures, relaxed by the learned potential PET-MAD-S 1.6 (71 atoms): 60 s on 4 vCPUs (AMD EPYC).", "r²SCAN+rVV10 relaxations in our DFT code, with searches for lower electronic states, 17 runs (71 to 72 atoms): 144 to 389 s each on 16 vCPUs (AMD EPYC).", "a search for resting places and paths, by the learned potential PET-MAD-S 1.6 (72 atoms): 321 s on 8 vCPUs (Intel Xeon).", "r²SCAN+rVV10 climbing elastic band in our DFT code, with a search for lower electronic states at its top, 2 runs (72 atoms): 662 to 843 s each on 16 vCPUs (AMD EPYC).", "single points in our DFT code, with searches for lower electronic states, by r²SCAN+rVV10, rev-vdW-DF2, RPBE, 4 runs (1 to 72 atoms): 107 to 1,087 s each on 16 vCPUs (AMD EPYC).", "HSE06+rVV10 single point in our DFT code, started from r²SCAN+rVV10's, with searches for lower electronic states, 4 runs (1 to 72 atoms): 21 to 49 s each on one H200.", "single points in our DFT code, with searches for lower electronic states, by r²SCAN+rVV10 (71 atoms): 119 s on 16 vCPUs (AMD EPYC).", "r²SCAN+rVV10 relaxation of the solid metal in our DFT code (1 atoms): 8 s on 8 vCPUs (AMD EPYC)."]}